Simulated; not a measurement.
{"material": "amorphous SiO₂/largely crystalline HfO₂ with an oxide layer of 50% Mg and 50% Rb", "family": "dipole layers between amorphous silica and largely crystalline hafnia", "design": {"dopant": "Rb", "codopant": "Mg", "share": 50}, "added_cations_1e14_per_cm2": {"Mg": 3.63, "Rb": 3.63}, "method": "Learned potentials made this structure. NEP89 quenched the two films, and PET-MAD relaxed them, and then, with every mass set to 25 u, melted the middle of the stack at 5000 K, held it at 3200 K for 4.5 ps, cooled it to 1400 K in 9 ps and then to 100 K, and relaxed it. r²SCAN at 500 eV (PAW, Γ point, dipole correction) then relaxed it for up to 12 steps, towards 0.12 eV/Å. Atoms tagged 0 stayed where the potentials put them, and those tagged 2 moved as one body. The undoped stacks' and crystalline oxides' values were calculated beforehand in the DFT code, with the same PAW files. A threshold shift is the vacuum step of a blank, which is the same stack with a layer of HfO₂, less this stack's.", "check_against_measurements": "This method missed its check: for six elements, differences between mean shifts were 0.32 V off, where 0.25 was allowed and predicting no change gives 0.44. That supports a large change's direction, and not its size. The other quantities are unchecked. No measured shift was compared for Rb.", "limits": "There is no silicon channel, gate metal or fixed charge, and the layer was put at the interface by hand. The potentials have no explicit long-range electrostatics. PET-MAD's energies favour large dipoles more than r²SCAN's do, so it probably exaggerates differences between layers. The slab's free faces can set its gap. The melt's height is fixed by an assumed volume for each oxide, which the added thickness mostly repeats.", "note": "This is one small glass. Its step scatters from glass to glass by 0.6 to 1.2 V, depending on the layer, so only the mean of many is a prediction. A state's shares are as the DFT code divides it among the atoms, and another division would give other shares.", "zero_of_the_shifts": "The blank only adds HfO₂ to HfO₂, which should shift nothing, yet its vacuum step lies 0.26 ± 0.05 V from that of the stack with no layer, for an unknown cause. So the zero of these shifts is unsure by about that much, and those from the blank were mostly more negative than the measured ones.", "threshold_shift_of_all_cells_V": {"mean": -1.329, "standard_error": 0.092, "cells": 126, "mean_from_the_stack_with_no_layer": -1.071}, "r2SCAN": {"vacuum_step_hafnia_less_silica_eV": -1.241, "slab_gap_eV": 3.783, "highest_filled_state_shares": {"O": 0.93, "Si": 0.01, "Hf": 0.02, "Rb": 0.02, "Mg": 0.02}, "lowest_empty_state_shares": {"O": 0.39, "Si": 0.0, "Hf": 0.61, "Rb": 0.0, "Mg": 0.0}, "threshold_shift_V": -0.352, "largest_force_left_eV_per_angstrom": 0.071, "dopants": {"Mg": {"effective_coordination_number": 4.14, "oxygen_bond_angstrom": 2.019, "share_of_its_oxygens_on_Si": 0.5, "share_of_its_oxygens_on_Hf": 0.5}, "Rb": {"effective_coordination_number": 6.16, "oxygen_bond_angstrom": 2.907, "share_of_its_oxygens_on_Si": 0.75, "share_of_its_oxygens_on_Hf": 0.35}}, "Si_O_Si_bridges": 42, "oxygens_on_one_Si": 11, "O_O_bonds": 0}, "structure_from_the_learned_potentials": {"cell_angstrom": [10.5, 10.5, 29.0], "elements": "O O O Si O O Si O O Si Si Si O O Si Si O Si O Si O Si Si Si O O Si O Si O O O Si Si O O Si O O Si O O Si O O O O O O O O O O Si O Si Si O O Si O O O O O O O O Si O O O O O O O Hf Hf Hf Hf Hf Hf O Hf O Hf O O O O Hf O Hf O O O Hf O O Hf O O O O O O Hf Hf O O O O Hf Hf O O O O O O O O O O Hf O O O O O Hf Hf Hf Hf O Hf O Hf O O O O O Hf O Rb O Mg O Mg Mg Rb Mg O O O Rb Rb", "tags": "10010000100000111011110111110010001010000100001011110011000110000111010121122221211111121222112222112211111121212121211121222121221122221212122111111111111111", "positions_angstrom": [[1.074, 0.523, 13.322], [1.394, 6.51, 7.712], [8.62, 4.161, 5.455], [0.63, 6.174, 11.203], [8.257, 10.079, 8.994], [5.277, 7.773, 5.927], [3.845, 8.242, 6.494], [9.301, 0.424, 6.893], [4.918, 8.343, 10.552], [4.896, 7.31, 9.205], [1.675, 0.043, 9.08], [8.517, 4.153, 8.583], [9.757, 8.275, 7.626], [2.667, 0.768, 8.043], [8.588, 10.148, 10.555], [7.052, 2.162, 11.3], [5.732, 2.26, 12.275], [6.628, 7.547, 6.78], [4.456, 5.896, 9.881], [2.272, 0.286, 12.245], [4.044, 2.191, 10.194], [8.362, 4.289, 16.068], [4.367, 3.67, 6.497], [4.373, 8.378, 12.153], [9.627, 9.305, 11.264], [10.096, 4.938, 11.539], [8.47, 4.735, 11.509], [2.585, 5.553, 15.252], [2.022, 5.938, 6.33], [6.277, 7.185, 8.347], [7.552, 0.618, 11.279], [3.202, 4.806, 6.363], [3.911, 0.792, 7.033], [8.727, 9.536, 7.544], [6.536, 2.539, 9.805], [3.847, 7.892, 8.098], [0.025, 10.31, 14.441], [3.892, 2.138, 6.075], [4.679, 3.568, 8.087], [0.535, 7.675, 8.433], [0.061, 2.708, 6.624], [7.603, 5.606, 12.452], [7.195, 4.681, 6.125], [7.486, 8.92, 6.713], [1.434, 8.998, 8.676], [0.747, 5.16, 5.613], [9.022, 0.02, 13.986], [3.81, 9.864, 6.252], [0.142, 7.021, 9.877], [8.247, 3.095, 11.791], [5.3, 8.65, 13.422], [3.185, 1.652, 12.577], [7.202, 4.192, 7.663], [10.064, 4.243, 6.274], [8.373, 2.899, 15.309], [3.533, 5.582, 11.19], [5.148, 2.332, 9.015], [7.341, 6.294, 6.064], [0.371, 0.977, 8.879], [4.211, 2.586, 11.746], [1.978, 0.272, 10.652], [2.702, 7.331, 5.74], [9.688, 4.899, 7.726], [8.979, 2.593, 8.699], [5.714, 4.137, 5.647], [0.878, 6.921, 12.569], [3.988, 4.192, 11.959], [8.142, 4.909, 9.919], [9.943, 1.676, 7.748], [2.017, 5.402, 10.734], [5.21, 1.019, 8.029], [3.088, 9.394, 12.444], [10.08, 0.814, 23.545], [10.425, 2.048, 19.003], [2.798, 2.17, 18.775], [1.331, 3.207, 21.529], [3.083, 4.624, 22.01], [1.331, 1.962, 23.117], [8.336, 7.206, 23.12], [10.145, 5.927, 17.77], [6.583, 4.625, 22.01], [8.56, 3.069, 19.409], [3.178, 9.639, 19.907], [8.279, 8.119, 19.411], [2.954, 7.184, 19.161], [3.38, 0.334, 18.188], [6.486, 6.956, 19.666], [8.342, 8.456, 21.538], [8.228, 6.724, 17.897], [1.332, 5.735, 21.73], [10.083, 9.87, 22.023], [1.334, 8.456, 21.537], [1.38, 3.515, 19.354], [3.185, 8.038, 15.739], [10.086, 8.503, 23.5], [3.082, 8.504, 23.493], [8.332, 1.959, 23.115], [3.08, 3.257, 23.485], [9.622, 5.312, 15.847], [6.445, 5.567, 18.019], [10.081, 3.255, 23.491], [4.831, 0.486, 21.726], [10.153, 7.158, 19.515], [10.021, 9.71, 19.849], [4.934, 6.796, 17.581], [4.887, 9.381, 17.84], [4.79, 8.062, 19.376], [2.923, 6.404, 16.949], [4.834, 5.739, 21.722], [1.38, 4.804, 17.849], [6.58, 3.256, 23.481], [3.256, 0.238, 16.232], [3.08, 9.873, 22.019], [6.625, 0.048, 17.917], [3.087, 6.062, 23.538], [6.638, 4.077, 19.712], [8.334, 0.482, 21.731], [10.049, 4.459, 19.871], [1.405, 9.952, 18.095], [3.113, 4.399, 19.982], [3.082, 0.816, 23.541], [8.411, 9.437, 17.804], [1.33, 0.484, 21.732], [4.829, 3.212, 21.527], [6.582, 9.873, 22.019], [8.084, 1.428, 18.349], [6.584, 6.062, 23.538], [6.635, 9.545, 19.826], [8.338, 3.207, 21.529], [8.334, 5.735, 21.727], [9.96, 0.307, 18.048], [4.646, 3.19, 19.348], [4.83, 1.962, 23.111], [4.835, 7.208, 23.117], [10.083, 6.06, 23.543], [10.084, 4.622, 22.015], [6.926, 5.036, 16.099], [1.334, 7.207, 23.121], [4.835, 4.239, 17.759], [6.585, 8.504, 23.491], [0.679, 8.842, 14.659], [4.833, 8.461, 21.535], [6.58, 0.816, 23.539], [1.315, 8.333, 19.389], [1.042, 7.394, 17.342], [0.547, 3.674, 13.984], [3.717, 6.825, 12.258], [1.737, 9.313, 16.221], [0.06, 0.422, 16.036], [1.94, 7.269, 14.14], [4.678, 9.433, 15.437], [8.703, 7.775, 13.523], [7.862, 1.078, 15.02], [5.21, 1.381, 18.614], [6.357, 0.205, 15.938], [8.576, 4.137, 17.748], [4.254, 2.813, 15.44], [5.541, 5.877, 14.072]]}, "structure_after_r2SCAN": {"cell_angstrom": [10.5, 10.5, 29.0], "elements": "O O O Si O O Si O O Si Si Si O O Si Si O Si O Si O Si Si Si O O Si O Si O O O Si Si O O Si O O Si O O Si O O O O O O O O O O Si O Si Si O O Si O O O O O O O O Si O O O O O O O Hf Hf Hf Hf Hf Hf O Hf O Hf O O O O Hf O Hf O O O Hf O O Hf O O O O O O Hf Hf O O O O Hf Hf O O O O O O O O O O Hf O O O O O Hf Hf Hf Hf O Hf O Hf O O O O O Hf O Rb O Mg O Mg Mg Rb Mg O O O Rb Rb", "tags": "10010000100000111011110111110010001010000100001011110011000110000111010121122221211111121222112222112211111121212121211121222121221122221212122111111111111111", "positions_angstrom": [[1.195, 0.434, 13.166], [1.394, 6.51, 7.712], [8.62, 4.161, 5.455], [0.677, 6.018, 11.079], [8.257, 10.079, 8.994], [5.277, 7.773, 5.927], [3.845, 8.242, 6.494], [9.301, 0.424, 6.893], [4.984, 8.343, 10.502], [4.896, 7.31, 9.205], [1.675, 0.043, 9.08], [8.517, 4.153, 8.583], [9.757, 8.275, 7.626], [2.667, 0.768, 8.043], [8.532, 10.003, 10.568], [7.097, 2.071, 11.245], [5.797, 2.268, 12.241], [6.628, 7.547, 6.78], [4.539, 5.882, 9.874], [2.44, 0.261, 12.176], [4.051, 2.204, 10.187], [8.793, 4.083, 15.626], [4.367, 3.67, 6.497], [4.508, 8.332, 12.092], [9.558, 9.099, 11.212], [10.233, 4.692, 11.284], [8.611, 4.57, 11.462], [2.945, 5.249, 14.906], [2.022, 5.938, 6.33], [6.277, 7.185, 8.347], [7.517, 0.502, 11.306], [3.202, 4.806, 6.363], [3.911, 0.792, 7.033], [8.727, 9.536, 7.544], [6.555, 2.47, 9.775], [3.847, 7.892, 8.098], [0.26, 10.077, 14.24], [3.892, 2.138, 6.075], [4.679, 3.568, 8.087], [0.535, 7.675, 8.433], [0.061, 2.708, 6.624], [7.891, 5.41, 12.542], [7.195, 4.681, 6.125], [7.486, 8.92, 6.713], [1.434, 8.998, 8.676], [0.747, 5.16, 5.613], [9.239, -0.324, 13.845], [3.81, 9.864, 6.252], [0.157, 6.965, 9.849], [8.356, 2.932, 11.68], [5.547, 8.495, 13.273], [3.273, 1.657, 12.555], [7.202, 4.192, 7.663], [10.064, 4.243, 6.274], [8.777, 2.712, 14.838], [3.573, 5.562, 11.136], [5.148, 2.332, 9.015], [7.341, 6.294, 6.064], [0.371, 0.977, 8.879], [4.278, 2.602, 11.72], [2.084, 0.239, 10.614], [2.702, 7.331, 5.74], [9.688, 4.899, 7.726], [8.979, 2.593, 8.699], [5.714, 4.137, 5.647], [0.922, 6.637, 12.505], [4.036, 4.197, 11.934], [8.103, 4.868, 9.934], [9.943, 1.676, 7.748], [2.105, 5.354, 10.567], [5.21, 1.019, 8.029], [3.334, 9.436, 12.399], [10.551, 0.482, 23.116], [10.863, 1.755, 18.654], [3.261, 1.89, 18.298], [1.802, 2.876, 21.1], [3.554, 4.293, 21.581], [1.802, 1.63, 22.688], [8.807, 6.875, 22.691], [10.573, 5.57, 17.465], [7.054, 4.294, 21.58], [9.01, 2.785, 18.981], [3.65, 9.317, 19.485], [8.723, 7.82, 18.997], [3.394, 6.868, 18.782], [3.819, 0.031, 17.804], [6.93, 6.651, 19.245], [8.813, 8.124, 21.108], [8.69, 6.424, 17.514], [1.803, 5.403, 21.3], [10.554, 9.539, 21.594], [1.805, 8.125, 21.107], [1.859, 3.194, 18.933], [3.534, 7.749, 15.419], [10.557, 8.171, 23.07], [3.553, 8.173, 23.064], [8.803, 1.628, 22.686], [3.551, 2.926, 23.056], [10.092, 5.062, 15.486], [6.888, 5.27, 17.615], [10.552, 2.924, 23.061], [5.302, 0.155, 21.297], [10.586, 6.843, 19.157], [10.463, 9.374, 19.451], [5.351, 6.471, 17.181], [5.334, 9.07, 17.392], [5.236, 7.755, 18.949], [3.308, 6.097, 16.593], [5.305, 5.407, 21.292], [1.853, 4.487, 17.444], [7.05, 2.924, 23.052], [3.643, -0.027, 15.857], [3.551, 9.541, 21.59], [7.064, -0.237, 17.517], [3.558, 5.73, 23.109], [7.098, 3.789, 19.313], [8.805, 0.151, 21.301], [10.512, 4.183, 19.405], [1.839, 9.657, 17.722], [3.586, 4.079, 19.553], [3.552, 0.485, 23.112], [8.838, 9.143, 17.393], [1.801, 0.153, 21.303], [5.3, 2.881, 21.097], [7.052, 9.542, 21.589], [8.514, 1.138, 17.973], [7.054, 5.731, 23.108], [7.071, 9.228, 19.408], [8.809, 2.876, 21.099], [8.805, 5.404, 21.297], [10.376, 0.026, 17.714], [5.123, 2.874, 18.931], [5.301, 1.631, 22.682], [5.306, 6.877, 22.687], [10.554, 5.729, 23.113], [10.554, 4.291, 21.585], [7.388, 4.88, 15.676], [1.805, 6.876, 22.692], [5.355, 3.887, 17.327], [7.056, 8.173, 23.061], [1.0, 8.645, 14.391], [5.304, 8.129, 21.105], [7.05, 0.484, 23.11], [1.747, 8.011, 18.971], [1.442, 7.066, 17.0], [0.953, 3.463, 13.638], [3.727, 6.826, 12.199], [2.162, 9.084, 15.848], [0.409, 0.238, 15.773], [2.186, 6.972, 13.908], [5.054, 9.182, 15.154], [8.928, 7.438, 13.829], [8.111, 0.946, 14.604], [5.645, 1.043, 18.277], [6.698, 0.04, 15.587], [8.981, 3.833, 17.307], [4.537, 2.508, 15.142], [5.696, 5.71, 13.893]]}, "run_times": ["melt and quench of 2 cells with the learned potential PET-MAD, 64 runs (158 atoms): 4,064 to 5,571 s each on 4 vCPUs (AMD EPYC).", "r²SCAN relaxation, 126 runs (158 atoms): 115 to 1,168 s each on 16 vCPUs (AMD EPYC, Intel Xeon).", "HSE06 single point, 4 runs (158 atoms): 514 to 966 s each on 16 vCPUs (AMD EPYC, Intel Xeon)."]}